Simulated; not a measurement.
{"formula": "Cu6InGe", "space_group": "P-6m2", "property": "Bader charges", "method": {"name": "r²SCAN, with Bader's analysis of the density", "program": "our DFT code", "known_error": "In our tests on over 100 crystals, our DFT code's and VASP's mean charges of an element differed by 0.01 e in the median, and by about 0.3 e at most, in perchlorates, where our DFT code's match a calculation with all the electrons."}, "notes": ["A Bader charge is not an oxidation state: in a salt it's usually smaller, and in an alloy it also counts how the atoms share the space.", "Our own script averages the atoms' charges, and gives any maximum of the density on a bond between two like atoms of a non-metal or metalloid to those atoms.", "Electrons between the atoms, as in an electride, count as an atom's unless the density has a maximum there."], "structure": {"cell": {"a": 5.364, "c": 4.22}, "sites": [["Cu", "3j", 0.5024, 0.4976, 0], ["Cu", "3k", 0.8237, 0.1763, 0.5], ["In", "1a", 0, 0, 0], ["Ge", "1d", "1/3", "2/3", 0.5]], "relaxed_in": "r²SCAN", "starting_structure": "a calculated one from the Alexandria database"}, "values": {"mean_charges_e": {"Cu": -0.04, "In": 0.33, "Ge": -0.11}, "mean_basin_volumes_Å3": {"Cu": 12.2, "In": 15.9, "Ge": 15.9}}, "ground_state": {"method": "r²SCAN", "program": "our DFT code", "energy_above_hull_meV_per_atom": 42, "magnetic_order": "none"}, "notes_on_the_results": {"notes": ["The remaining notes are on the crystal's structure and ground state.", "Another structure of this formula, one from Alexandria in space group Pmm2, lies 11 meV per atom below the crystal."]}, "run_times": {"this_property": ["Our DFT code, r²SCAN single point with Bader charges (8 atoms, 972 k-points): 66 s on 4 vCPUs (Intel Xeon)."]}}